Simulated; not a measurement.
{"material": "amorphous Si₀.₈Hf₀.₂O₂ on monolayer WSe₂", "family": "amorphous insulators on monolayer channels", "design": {"channel": "WSe2", "host": "Si", "guest": "Hf", "share": 0.2, "nitrogen": 0}, "what": "one cell of amorphous Si₀.₈Hf₀.₂O₂", "formula": "Hf7O70Si28", "method": "Quenched from the melt with the learned potential PET-MAD, which also gave the vibrations, and relaxed with its cell in r²SCAN (our DFT code). The gap with vibrations is from one snapshot, so its difference from the gap at rest is noisy. A gap is at Γ. It passes over one filled level for every 20 anions, and up to as many empty ones that are spread over fewer than ten atoms. The optical permittivity is from r²SCAN in VASP.", "check_against_measurements": {"summary": "This method failed its check, against 20 barriers for holes by photoemission on MoS₂ and WS₂ of one or more layers. A change of insulator was 1.31 eV off (root mean square), where 0.5 was allowed and predicting no change gives 1.28. The values were 1.0 eV off, and the worst, one each of TiO₂ and ZnO, 2.5 eV. Three changes of channel on silica were 0.95 eV off, against 0.57. Six conduction edges by internal photoemission were from 0.4 eV too low to 1.4 eV too high. These figures are from before hydrogen was tethered to the anions in the melt. The channel's gap, which the barrier for electrons subtracts, is unchecked, as are the density, the permittivity and the bonds.", "properties": {}}, "caveats": ["By our own rule, a cell is partly crystallised if its cations' strongest Bragg peak is over half a perfect crystal's. Glassy ones have 0.15 to 0.4 of it, and some lie between.", "The hybrid's gaps of these glasses can miss those of real films by about 2 eV either way. Silica's is 9.9 eV against a measured 8.9 (Afanas'ev and Stesmans, 2000)."], "quench_ps": 13.8, "partly_crystallised": false, "density_g_cm3": 3.363, "optical_permittivity_zz": 2.388, "gap_ev": {"r2scan": 6.024, "hse06": 6.934, "dielectric_dependent_pbe0": 9.42, "dielectric_dependent_pbe0_with_vibrations": 9.069}, "cations": {"Hf": {"anions_around": 5.429, "median_bond_angstrom": 2.01}, "Si": {"anions_around": 4.0, "median_bond_angstrom": 1.621}}, "largest_force_left_ev_angstrom": 0.024, "structure_from_learned_potential": {"lattice_angstrom": [[11.713, 0.0, 0.0], [0.0, 11.713, 0.0], [0.0, 0.0, 11.713]], "sites_fractional": [["O", 0.2054, 0.2353, 0.0732], ["Si", 0.1983, 0.9066, 0.8524], ["Si", 0.9829, 0.972, 0.0064], ["O", 0.6851, 0.7873, 0.6795], ["Hf", 0.4515, 0.3802, 0.2502], ["O", 0.0846, 0.5717, 0.8812], ["O", 0.5504, 0.3113, 0.1088], ["Hf", 0.6748, 0.968, 0.3366], ["O", 0.8939, 0.8702, 0.0395], ["O", 0.5598, 0.539, 0.7815], ["Si", 0.9021, 0.0921, 0.785], ["O", 0.4207, 0.3519, 0.7621], ["O", 0.8102, 0.6293, 0.2339], ["Si", 0.4318, 0.8322, 0.9805], ["O", 0.0988, 0.9315, 0.945], ["O", 0.2446, 0.6627, 0.1836], ["O", 0.1272, 0.4409, 0.0499], ["O", 0.2915, 0.5711, 0.9753], ["O", 0.8104, 0.1952, 0.7862], ["Si", 0.3426, 0.6161, 0.0973], ["O", 0.7719, 0.3275, 0.1258], ["O", 0.6032, 0.6696, 0.2662], ["Si", 0.1941, 0.5368, 0.5586], ["O", 0.1523, 0.3612, 0.2528], ["O", 0.4836, 0.937, 0.0487], ["O", 0.5024, 0.2328, 0.3947], ["O", 0.0273, 0.1333, 0.7396], ["Si", 0.2053, 0.3664, 0.3798], ["O", 0.5606, 0.0056, 0.4805], ["O", 0.8652, 0.2142, 0.2939], ["O", 0.693, 0.8124, 0.4373], ["Si", 0.6928, 0.6445, 0.1626], ["Si", 0.2856, 0.3548, 0.7357], ["Si", 0.4484, 0.9383, 0.4349], ["O", 0.0914, 0.592, 0.6299], ["O", 0.3711, 0.2059, 0.2258], ["O", 0.2785, 0.6385, 0.5113], ["O", 0.6168, 0.1266, 0.8931], ["Si", 0.4541, 0.133, 0.3138], ["O", 0.369, 0.8518, 0.505], ["Si", 0.3025, 0.1469, 0.1102], ["O", 0.7769, 0.8856, 0.2368], ["O", 0.9231, 0.7872, 0.6034], ["O", 0.7682, 0.256, 0.4875], ["O", 0.5221, 0.7942, 0.8838], ["O", 0.1091, 0.0444, 0.3408], ["Si", 0.8546, 0.1699, 0.4251], ["Hf", 0.0238, 0.7161, 0.7176], ["O", 0.2675, 0.4493, 0.6367], ["O", 0.2321, 0.2325, 0.7011], ["Si", 0.159, 0.1145, 0.6996], ["Si", 0.1854, 0.493, 0.9366], ["O", 0.9229, 0.439, 0.246], ["O", 0.8484, 0.9933, 0.7021], ["Si", 0.1106, 0.1267, 0.4525], ["Si", 0.1216, 0.7225, 0.1752], ["O", 0.187, 0.2395, 0.4323], ["Si", 0.887, 0.3127, 0.199], ["O", 0.1409, 0.4636, 0.4539], ["O", 0.6392, 0.3349, 0.8127], ["Si", 0.5463, 0.4088, 0.7422], ["Si", 0.3876, 0.7165, 0.5389], ["O", 0.9185, 0.0553, 0.918], ["O", 0.1578, 0.067, 0.568], ["O", 0.245, 0.0315, 0.1594], ["Si", 0.6717, 0.2014, 0.7934], ["Si", 0.7682, 0.8757, 0.0983], ["O", 0.2231, 0.0235, 0.7815], ["O", 0.0223, 0.0265, 0.1291], ["Hf", 0.5619, 0.085, 0.0433], ["O", 0.663, 0.5268, 0.0945], ["O", 0.6178, 0.1626, 0.6703], ["Si", 0.5844, 0.7422, 0.3792], ["Hf", 0.7887, 0.8794, 0.5929], ["O", 0.082, 0.724, 0.042], ["Hf", 0.6087, 0.2524, 0.532], ["Si", 0.9256, 0.5677, 0.1944], ["Si", 0.9968, 0.6472, 0.9635], ["O", 0.4218, 0.7237, 0.0669], ["O", 0.4049, 0.5111, 0.1597], ["O", 0.7956, 0.0402, 0.4343], ["O", 0.7045, 0.9908, 0.0632], ["Si", 0.6541, 0.3961, 0.1469], ["O", 0.1266, 0.8503, 0.2266], ["O", 0.9242, 0.5705, 0.0535], ["Si", 0.1248, 0.9883, 0.2149], ["O", 0.5139, 0.8586, 0.3342], ["O", 0.5729, 0.3955, 0.605], ["O", 0.3983, 0.1375, 0.0179], ["O", 0.032, 0.641, 0.2428], ["Hf", 0.5608, 0.7036, 0.7557], ["O", 0.3101, 0.8613, 0.9187], ["O", 0.3379, 0.3988, 0.3738], ["O", 0.6135, 0.418, 0.2806], ["O", 0.7041, 0.7524, 0.0757], ["O", 0.9795, 0.1639, 0.4798], ["O", 0.9916, 0.2734, 0.1187], ["O", 0.9292, 0.7081, 0.8606], ["Si", 0.1183, 0.327, 0.1251], ["O", 0.5634, 0.078, 0.2437], ["O", 0.2193, 0.3944, 0.8499], ["O", 0.1493, 0.8136, 0.7618], ["O", 0.4194, 0.714, 0.6709], ["O", 0.3737, 0.036, 0.3715], ["O", 0.5023, 0.6757, 0.4673]]}, "structure_after_r2scan": {"lattice_angstrom": [[11.715, -0.351, -0.255], [-0.351, 11.494, -0.023], [-0.255, -0.023, 11.586]], "sites_fractional": [["O", 0.1894, 0.2197, 0.0677], ["Si", 0.1901, 0.9067, 0.8567], ["Si", 0.983, 0.9781, 0.0039], ["O", 0.6792, 0.8158, 0.6807], ["Hf", 0.4522, 0.3858, 0.2551], ["O", 0.0733, 0.5625, 0.8789], ["O", 0.5389, 0.3032, 0.1048], ["Hf", 0.6859, 0.9715, 0.3099], ["O", 0.8748, 0.8862, 0.025], ["O", 0.6038, 0.5441, 0.7607], ["Si", 0.9149, 0.1124, 0.7826], ["O", 0.4301, 0.3817, 0.769], ["O", 0.8058, 0.6206, 0.2275], ["Si", 0.4272, 0.8325, 0.9798], ["O", 0.0931, 0.9265, 0.9492], ["O", 0.2399, 0.6552, 0.1901], ["O", 0.125, 0.4288, 0.0439], ["O", 0.2821, 0.5812, 0.9765], ["O", 0.823, 0.2115, 0.7905], ["Si", 0.3375, 0.62, 0.1033], ["O", 0.7591, 0.3209, 0.1157], ["O", 0.601, 0.6709, 0.258], ["Si", 0.1886, 0.541, 0.554], ["O", 0.1491, 0.3471, 0.25], ["O", 0.4931, 0.9458, 0.0333], ["O", 0.4994, 0.2443, 0.3963], ["O", 0.0398, 0.1627, 0.7416], ["Si", 0.2088, 0.3681, 0.3775], ["O", 0.575, 0.0284, 0.4741], ["O", 0.8438, 0.2003, 0.2879], ["O", 0.6911, 0.8165, 0.4351], ["Si", 0.6872, 0.642, 0.1566], ["Si", 0.2956, 0.3688, 0.7348], ["Si", 0.4629, 0.9454, 0.4324], ["O", 0.0857, 0.5889, 0.6231], ["O", 0.3628, 0.2106, 0.225], ["O", 0.2697, 0.6494, 0.5044], ["O", 0.6482, 0.1303, 0.9198], ["Si", 0.45, 0.1398, 0.3132], ["O", 0.3934, 0.8557, 0.5115], ["Si", 0.2947, 0.1439, 0.1066], ["O", 0.7981, 0.8683, 0.2475], ["O", 0.9119, 0.7825, 0.6074], ["O", 0.7711, 0.2411, 0.4943], ["O", 0.5062, 0.7775, 0.8865], ["O", 0.1133, 0.0417, 0.3452], ["Si", 0.8569, 0.1661, 0.4249], ["Hf", 0.0117, 0.7028, 0.7164], ["O", 0.2686, 0.46, 0.6335], ["O", 0.2545, 0.2363, 0.6997], ["Si", 0.1643, 0.1244, 0.7042], ["Si", 0.1794, 0.4909, 0.933], ["O", 0.913, 0.4272, 0.2519], ["O", 0.8635, 0.0112, 0.6935], ["Si", 0.1153, 0.13, 0.4541], ["Si", 0.1187, 0.7135, 0.1809], ["O", 0.2036, 0.2406, 0.4375], ["Si", 0.8739, 0.3018, 0.1939], ["O", 0.1381, 0.4602, 0.4465], ["O", 0.644, 0.334, 0.824], ["Si", 0.5637, 0.4093, 0.7391], ["Si", 0.3928, 0.714, 0.5326], ["O", 0.9352, 0.0726, 0.9164], ["O", 0.1504, 0.0679, 0.5742], ["O", 0.2456, 0.0231, 0.1615], ["Si", 0.6852, 0.2028, 0.8079], ["Si", 0.7695, 0.8779, 0.1095], ["O", 0.2161, 0.0292, 0.7908], ["O", 0.0233, 0.0216, 0.1343], ["Hf", 0.5562, 0.1044, 0.0538], ["O", 0.6526, 0.5245, 0.0799], ["O", 0.6235, 0.1457, 0.6903], ["Si", 0.5819, 0.7437, 0.3716], ["Hf", 0.7932, 0.8894, 0.5859], ["O", 0.072, 0.7168, 0.0466], ["Hf", 0.6125, 0.2186, 0.5384], ["Si", 0.9178, 0.5564, 0.196], ["Si", 0.9875, 0.6324, 0.963], ["O", 0.4153, 0.7371, 0.0828], ["O", 0.4031, 0.5125, 0.1569], ["O", 0.8065, 0.0289, 0.4333], ["O", 0.6977, 0.9964, 0.1249], ["Si", 0.6474, 0.3936, 0.1377], ["O", 0.126, 0.8426, 0.2358], ["O", 0.9178, 0.5506, 0.0536], ["Si", 0.1264, 0.9818, 0.2206], ["O", 0.5194, 0.8667, 0.3274], ["O", 0.5799, 0.3671, 0.6067], ["O", 0.3898, 0.1366, 0.0163], ["O", 0.0286, 0.6303, 0.2492], ["Hf", 0.5723, 0.7083, 0.7575], ["O", 0.3028, 0.8617, 0.922], ["O", 0.3397, 0.4149, 0.371], ["O", 0.6195, 0.4228, 0.2723], ["O", 0.698, 0.7551, 0.0726], ["O", 0.9885, 0.1784, 0.4669], ["O", 0.9765, 0.2647, 0.1157], ["O", 0.9179, 0.6932, 0.8597], ["Si", 0.1088, 0.3138, 0.1201], ["O", 0.5554, 0.0913, 0.2427], ["O", 0.2212, 0.3992, 0.8441], ["O", 0.1364, 0.8115, 0.7632], ["O", 0.4327, 0.6943, 0.6632], ["O", 0.3766, 0.0343, 0.3725], ["O", 0.4926, 0.6713, 0.4491]]}, "run_times": ["r²SCAN and HSE06 on the channel in our DFT code, 2 runs (3 to 12 atoms): 24 to 45 s each on 16 vCPUs (AMD EPYC, Intel Xeon).", "melt, quench and vibrations of the glass with PET-MAD, 6 runs (105 atoms): 878 to 936 s each on 4 vCPUs (Intel Xeon).", "r²SCAN relaxation of the glass in our DFT code, 6 runs (105 atoms): 92 to 231 s each on 16 vCPUs (AMD EPYC, Intel Xeon).", "levels of the glass in our DFT code, once with HSE06 and twice with dielectric-dependent PBE0, 6 runs (105 atoms): 227 to 608 s each on 16 vCPUs (AMD EPYC, Intel Xeon).", "melt and quench of the film with PET-MAD, 16 runs (147 atoms): 2,229 to 2,864 s each on 4 vCPUs (AMD EPYC).", "relaxation of the sheet on the film with PET-MAD and D3, 16 runs (183 atoms): 374 to 1,262 s each on 4 vCPUs (AMD EPYC).", "r²SCAN+rVV10 relaxation of the stack in our DFT code, 16 runs (183 atoms): 107 to 355 s each on 16 vCPUs (AMD EPYC, Intel Xeon)."]}